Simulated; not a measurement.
{"title": "A matched pair for the selective deposition of Mo: MoO₂Cl₂, with no inhibitor, on Mo(110) and on H-terminated SiC", "precursor": "MoO₂Cl₂ [dichlorodioxomolybdenum]", "co-reactant": "H₂ [hydrogen]", "series": ["Selective deposition: each precursor, with no inhibitor, on two surfaces. The first is bare Mo(110), and the second is 4H-SiC(0001), with one H on each top Si atom", "Selective deposition: MoO₂Cl₂ [dichlorodioxomolybdenum], with no inhibitor, on two surfaces. The first is bare Mo(110), and the second is each member in turn"], "method": "Plane-wave PAW DFT, on periodic slabs. Learned potentials quenched any glass and proposed the poses and paths, and r²SCAN+rVV10 refined the lowest, so it gives the structures, bond lengths and charges. The other functionals' energies are single points on those structures, with hybrids only where the slab has a gap. A lower pose or path may exist, and only a few sorts of first reaction were searched.", "known_errors": "Such calculations failed our test of whether they predict a measured selectivity. A kinetic rule, which we fixed beforehand, turned their energies into a call of growth on one surface, on the other, or with no selectivity. It was right for 22 of 50 published cases (44%), where always saying “no selectivity” is right for 25. Of the 25 selective cases it got 6 and had 3 backwards, and it called 9 of the other 25 selective. Where all the functionals agreed it was right for 19 of 38. On 24 further cases it got 11, as does that same guess. This tests the slabs, the energies and that rule together, and says nothing of any one energy's accuracy. The simpler comparisons of rates that are given here weren't tested themselves, and neither they nor the methods' agreement should be read as a forecast of whether or where a film grows. Each surface is one small, ideal patch, which is taken to stay as it is. A rate is that of the most reactive site that was found, however scarce, so a face with few such sites can seem as reactive as one with many. Steps, grain boundaries, dirt, later reactions, the precursor's decomposition in the gas and the growth of nuclei are left out, so a ratio of first steps' rates isn't a film's selectivity. This method's transition states missed our check against measurements: r²SCAN+rVV10 put 18 of 19, mostly of small molecules on silicon and metals, lower against the gas than experiments do, and was off by 0.38 eV on average (76% of their mean size, or 3.7 decades in a rate at 250 °C), and rev-vdW-DF2 by 0.30 eV (59%). A second check judged r²SCAN+rVV10's mean errors by pass marks that we fixed beforehand. Its measurements are mostly of small molecules, and its desorptions mostly of weakly bound ones, near 200 K. The 55 free-energy barriers to desorption from metals were 22% off, mostly too high, which passes, but is no better than guessing one value for all (rev-vdW-DF2 was 30% off, mostly too low, and misses). Without Au and Ag r²SCAN+rVV10's error is 32%, which would miss. The 31 on bare oxides and graphite were 18% off, which passes (rev-vdW-DF2 was 29% off, and misses). The 20 prefactors of desorption were 1.5 decades off, mostly too high, which only just passes, but is no better than guessing one value for all. The 16 free-energy barriers to a first reaction on metals were 26% off, mostly too low, which misses (rev-vdW-DF2 was 26% off, mostly too low, and misses). The 14 free-energy barriers to a layer's decomposition on metals were 51% off, mostly too high, which misses, and is no better than guessing one value for all (rev-vdW-DF2 was 50% off, and misses). The worst was four times too high, in a perfect layer that left its fragments no free site, and 3 more layers gave no value. The 10 chances that a precursor reacts at a collision were 4.2 decades off, too high in 8, which misses, and is no better than guessing one value for all (rev-vdW-DF2 was 4.0 decades off, too high in 8, and misses). About half of those references are our estimates from the dose that saturates a face, whereas the calculation is for its best site. The 12 chances that H₂ or CH₄ reacts at a collision with a metal were 1.6 decades off, too high in 12, which passes (rev-vdW-DF2 was 1.0 decades off, too high in 10, and passes). The 43 full layers' densities were 27% off, which misses. On metals the outcome was right for 42 of 43 molecules that react on heating, and 18 of 27 that leave whole, which misses. Another 5 of its slowest cases hadn't ended. No rate was checked for a precursor of Mo, Ru or Hf, on a native oxide, or for any precursor on a layer.", "definitions": "Energies are electronic ones, in eV, with no zero-point term. A binding energy, a top and a reaction energy count from the surface and the molecule apart, and are negative where they lie lower. A reaction's top is its highest saddle, or what stands in for one, and its products may lie higher still. Its barrier is that top above the whole molecule's bound state, as it's given. No barrier was searched between that state and the gas or a path's start, so the desorption barrier is taken as the binding's size. A reaction's values are those of the site where its path was followed, and its product may lie lower at another. A table of the fastest reaction's rates takes each method's own fastest at each temperature. A star marks what is bound to the surface, and ·H a molecule or ligand that has taken up a hydrogen.", "rates": {"about": "Rates are by transition-state theory, from each named method's energies on r²SCAN+rVV10's structures, with a value for each temperature. The spread is the range of the methods' logarithms. rev-vdW-DF2 and optB88-vdW are close kin, so their agreement shows little. Gases are ideal, with their translation, rigid rotation, symmetry number and spin. Calculated vibrations are r²SCAN+rVV10's harmonic ones, of the whole molecule and of the surface's light atoms that it engages. A small imaginary one counts as real, and any under 50 cm⁻¹ is raised to that. Estimated vibrations come from a rule of ours, which turns a gas's rigid motions into soft vibrations and is fitted to calculated ones, so their prefactors are only typical ones. On 919 calculated states, most of them outside that fit, it misses the free energy's thermal part by 12% on average (about 13-fold in a rate at 280 °C), and by far more with bulky ligands, so it's shifted to match a like calculated state where there is one. Every site is taken to cover 0.2 nm², to match the calculated one, to ignore its neighbours and to trap each molecule that strikes it while it's empty. Desorption follows from that by detailed balance. “At once” marks a constant over kT/h, about 10¹³ s⁻¹, where this theory fails and no spread is given. A reaction's rate is how fast an unreacted site is converted for good, if that were its only reaction. A product can fall back until its by-product leaves, or until a further step uses it up, which is assumed to take a second. Only the time that a site spends unreacted is counted, so a rate can exceed that step's. A reaction with no barrier, whose product lies below the bound molecule, is taken straight from the gas, with no wait as that molecule, so its rate is an upper limit. An H atom that splits off an arriving molecule on a metal is assumed not to return. The rate includes the wait for a molecule, so it can't exceed the collisions, and methods that all reach that limit may still differ on the barrier. Tunnelling, other conformers and a weakly bound molecule's free gliding are left out, so the spread isn't the whole error. These are single steps on an ideal face, and not rates of growth.", "celsius": [250, 400, 550], "pressures_Pa": {"precursor": 10, "co-reactant": 100}}, "surfaces": {"Mo(110)": {"is": "bare Mo(110)", "work_function_eV": {"r²SCAN+rVV10": 4.74}}, "H-terminated SiC": {"is": "4H-SiC(0001), with one H on each top Si atom", "note": "It ends on a hexagonally stacked bilayer, which is one of this polytype's two sorts of terrace.", "slab's_band_edges_from_the_vacuum_eV": {"r²SCAN+rVV10": {"highest_filled": -6.14, "lowest_empty": -3.3}, "HSE06-D3(BJ)": {"highest_filled": -6.51, "lowest_empty": -3.08}}}}, "precursor_on_the_clean_surfaces": {"Mo(110)": {"cell": "1.12 nm², 64 atoms before the gas, 3×3 k-points and 540 eV", "doubts": ["Some of these results are doubtful; see the notes after them."], "whole_molecule": {"held_by": "4 bonds between its Mo and the face's Mo, 4 bonds between its O and the face's Mo and 5 bonds between its Cl and the face's Mo", "shortest_distances_Å": {"its Mo to the face's Mo": 2.39, "its O to the face's Mo": 1.91, "its Cl to the face's Mo": 2.51}, "its_most_stretched_bond": "Mo–Cl, by 27%", "bader_charge_of_the_bound_molecule_e": -2.42, "binding_energy_eV": {"r²SCAN+rVV10": -5.06, "rev-vdW-DF2": -4.54, "optB88-vdW": -4.52, "spread": "0.54 eV (11%)"}, "vibrations": "calculated", "desorption": {"log10_prefactor_per_second_at_400_C": 17.6, "log10_rate_constant_per_second": {"r²SCAN+rVV10": [-30.1, -19.5, -12.7], "rev-vdW-DF2": [-25.1, -15.5, -9.5], "optB88-vdW": [-24.9, -15.4, -9.4], "spread": [5.2, 4.1, 3.3]}}}, "fastest_reaction_by_r²SCAN+rVV10_at_400_C": {"equation": "MoO₂Cl₂ → MoO₂Cl* + Cl*", "doubts": ["Some of these results are doubtful; see the notes after them."], "sort": "scission of its Mo–Cl bond", "bader_charge_of_the_gas's_atoms_at_its_end_e": -2.71, "reaction_energy_eV": {"r²SCAN+rVV10": -5.98, "rev-vdW-DF2": -5.35, "optB88-vdW": -5.3, "spread": "0.68 eV (11%)"}, "vibrations": "calculated", "notes_on_the_results": {"doubts": ["No barrier was found on the path to its product, so its rate is an upper limit.", "Its reaction energy is that of a lower form of the product, to which no way was calculated."]}}, "log10_rate_of_the_fastest_reaction_per_site_per_second": {"r²SCAN+rVV10": [4.2, 4.2, 4.1], "rev-vdW-DF2": [4.2, 4.2, 4.1], "optB88-vdW": [4.2, 4.2, 4.1], "spread": [0.0, 0.0, 0.0]}, "other_reactions": [{"equation": "MoO₂Cl₂ → MoOCl* + O* + Cl*, in which further bonds part too", "doubts": ["Some of these results are doubtful; see the notes after them."], "r²SCAN+rVV10": {"top_eV": -5.16, "reaction_energy_eV": -6.15}, "notes_on_the_results": {"doubts": ["Another proposed path, which might be lower, came to nothing in DFT.", "One of its bonds parts where no saddle was located, so its saddle is that of another stage.", "Bonds other than its own changed too, and the energies include that."]}}], "notes_on_the_results": {"doubts": ["The bound molecule has a bond far longer than in the gas (Mo–Cl, by 27%), so it's only loosely called whole.", "The single point of the bound molecule has a force of 0.18 eV/Å, where the run that made its structure had 0.02. That run had no spin, and the single point has moments."]}}, "H-terminated SiC": {"cell": "0.98 nm², 120 atoms before the gas, 1×1 k-points and 540 eV", "whole_molecule": {"held_by": "no bond or hydrogen bond, going by distances", "shortest_distances_Å": {"its Mo to the face's H": 3.11}, "bader_charge_of_the_bound_molecule_e": -0.02, "binding_energy_eV": {"r²SCAN+rVV10": -0.29, "rev-vdW-DF2": -0.28, "optB88-vdW": -0.39, "HSE06-D3(BJ)": -0.49, "ωB97M-V": -0.36, "spread": "0.21 eV (72%)"}, "vibrations": "calculated", "desorption": {"log10_rate_constant_per_second": {"r²SCAN+rVV10": ["at once", "at once", "at once"], "rev-vdW-DF2": ["at once", "at once", "at once"], "optB88-vdW": ["at once", "at once", "at once"], "HSE06-D3(BJ)": [12.6, "at once", "at once"], "ωB97M-V": ["at once", "at once", "at once"]}}}, "fastest_reaction_by_r²SCAN+rVV10_at_400_C": {"equation": "Si–H* + MoO₂Cl₂ → Si–(MoO₂Cl₂·H)*", "doubts": ["Some of these results are doubtful; see the notes after them."], "sort": "addition of the face's Si–H to its oxo ligand", "lengths_at_its_top_Å": {"Si–H, parting": 1.7, "H–Mo, forming": 1.89, "O–Si, forming": 2.13}, "bader_charge_of_the_gas's_atoms_at_its_end_e": -0.67, "barrier_eV": {"r²SCAN+rVV10": 1.11, "rev-vdW-DF2": 1.12, "optB88-vdW": 1.16, "HSE06-D3(BJ)": 1.04, "ωB97M-V": 1.2, "spread": "0.16 eV (14%)"}, "top_eV": {"r²SCAN+rVV10": 0.81, "rev-vdW-DF2": 0.85, "optB88-vdW": 0.77, "HSE06-D3(BJ)": 0.54, "ωB97M-V": 0.85, "spread": "0.31 eV (38%)"}, "reaction_energy_eV": {"r²SCAN+rVV10": -0.76, "rev-vdW-DF2": -0.61, "optB88-vdW": -0.74, "HSE06-D3(BJ)": -1.04, "ωB97M-V": -0.9, "spread": "0.43 eV (57%)"}, "vibrations": "calculated", "log10_prefactor_per_second_at_400_C": 11.6, "notes_on_the_results": {"doubts": ["By r²SCAN+rVV10 at 400 °C its product mostly falls back, so its rate rests on the assumed further step, and would be higher if that is quicker."]}}, "log10_rate_of_the_fastest_reaction_per_site_per_second": {"r²SCAN+rVV10": [-9.1, -8.2, -9.0], "rev-vdW-DF2": [-9.5, -9.3, -8.9], "optB88-vdW": [-8.7, -8.4, -8.5], "HSE06-D3(BJ)": [-6.5, -6.1, -7.0], "ωB97M-V": [-9.4, -7.6, -8.2], "spread": [3.0, 3.2, 2.0]}, "other_reactions": [{"equation": "Si–H* + MoO₂Cl₂ → Si–Cl* + MoHO₂Cl", "r²SCAN+rVV10": {"top_eV": 1.32, "reaction_energy_with_the_by_product_in_the_gas_eV": 0.41}}, {"equation": "Si–H* + MoO₂Cl₂ → Si–MoO₂Cl* + HCl", "doubts": ["Some of these results are doubtful; see the notes after them."], "r²SCAN+rVV10": {"top_eV": 2.34, "reaction_energy_with_the_by_product_in_the_gas_eV": 1.31}, "notes_on_the_results": {"doubts": ["Another proposed path, which might be lower, came to nothing in DFT."]}}]}}, "co_reactant_on_the_clean_surface": {"Mo(110)": {"cell": "1.12 nm², 64 atoms before the gas, 3×3 k-points and 510 eV", "whole_molecule": {"held_by": "2 bonds between its H and the face's Mo", "shortest_distances_Å": {"its H to the face's Mo": 1.88}, "its_most_stretched_bond": "H–H, by 17%", "bader_charge_of_the_bound_molecule_e": -0.17, "binding_energy_eV": {"r²SCAN+rVV10": -0.5, "rev-vdW-DF2": -0.4, "optB88-vdW": -0.35, "spread": "0.15 eV (30%)"}, "vibrations": "calculated", "desorption": {"log10_prefactor_per_second_at_400_C": 14.4, "log10_rate_constant_per_second": {"r²SCAN+rVV10": [10.2, 11.2, 11.7], "rev-vdW-DF2": [11.1, 11.9, 12.3], "optB88-vdW": [11.6, 12.3, 12.6], "spread": [1.4, 1.1, 0.9]}}}, "fastest_reaction_by_r²SCAN+rVV10_at_400_C": {"equation": "H₂ → H* + H*", "doubts": ["Some of these results are doubtful; see the notes after them."], "sort": "scission of its H–H bond", "lengths_at_its_top_Å": {"H–H, parting": 1.06}, "bader_charge_of_the_gas's_atoms_at_its_end_e": -0.98, "barrier_eV": {"r²SCAN+rVV10": 0.05, "rev-vdW-DF2": 0.07, "optB88-vdW": 0.08, "spread": "0.03 eV"}, "top_eV": {"r²SCAN+rVV10": -0.45, "rev-vdW-DF2": -0.34, "optB88-vdW": -0.27, "spread": "0.18 eV (40%)"}, "reaction_energy_eV": {"r²SCAN+rVV10": -1.62, "rev-vdW-DF2": -1.41, "optB88-vdW": -1.33, "spread": "0.29 eV (18%)"}, "vibrations": "calculated", "log10_prefactor_per_second_at_400_C": 13.0, "notes_on_the_results": {"doubts": ["By r²SCAN+rVV10 at 400 °C its H could return within a second, so its rate holds only if that H is carried off."]}}, "log10_rate_of_the_fastest_reaction_per_site_per_second": {"r²SCAN+rVV10": [6.2, 6.2, 6.1], "rev-vdW-DF2": [6.2, 6.1, 6.0], "optB88-vdW": [6.2, 6.0, 5.9], "spread": [0.0, 0.2, 0.2]}}}, "comparison": {"about": "These are calculated steps on ideal slabs, and no forecast of whether or where a film grows, even where the methods agree. A rule that we built on such steps called 22 of 50 published cases of selective deposition rightly (44%), where always saying “no selectivity” gets 25. What follows comes from the same states as the rates above. The precursor's uptake is how often an empty site gains it for at least a second. Where the bound molecule stays that long, every collision is assumed to count, less any that a calculated saddle before that state turns back. Otherwise it's the collisions times the chance of its likeliest reaction that leaves its central atom there. It has a range where a product can fall back or carry that atom off, or where the whole molecule, if it ignored its neighbours, would fill most sites but leaves within a second, as the further step that uses that state up takes a second or no time. Where r²SCAN+rVV10 has a by-product leave within that second, its calculated exit is the further step, and gives no range.", "log10_of_the_precursor's_uptake_on_Mo(110)_over_that_on_H-terminated SiC": {"r²SCAN+rVV10": [13.3, "11.3 to 12.4", "10.1 to 13.2"], "rev-vdW-DF2": [13.7, "11.6 to 13.5", "10.3 to 14.1"], "optB88-vdW": [12.9, "11.0 to 12.5", "9.8 to 13.3"], "spread": [0.8, 1.1, 0.9]}, "at_400_C": "By r²SCAN+rVV10, on Mo(110) the precursor binds by 5.1 eV and stays, and is assumed to be taken up at every collision, which is an upper limit, as any barrier on its way in is left out. On Mo(110) its bound state already has a bond far longer than in the gas, and so is partly reacted. On H-terminated SiC the precursor is taken up by reacting (Si–H* + MoO₂Cl₂ → Si–(MoO₂Cl₂·H)*), at about 10^-8 s⁻¹, or at about 10^-7 s⁻¹ if that product, which can fall back, is used up at once. Its calculated uptake is at least tenfold faster on Mo(110) by all 3 methods."}, "run_times": {"about": "Measured hours of all the calculations that this pair draws on, most of which other records share. A card is a GPU.", "programs": ["dft", "dft", "PET-MAD-S 1.6.0", "simple-dftd3 1.7"], "r²SCAN+rVV10": {"core_hours": 213.47}, "rev-vdW-DF2": {"core_hours": 18.07}, "optB88-vdW": {"core_hours": 19.78}, "HSE06-D3(BJ)": {"core_hours": 16.06}, "ωB97M-V": {"core_hours": 104.56}, "searches, and other runs": {"core_hours": 89.4, "card_hours": 0.07}}}